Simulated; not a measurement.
{"formula": "Rb2Ag2ZrSe3S", "space_group": "P1", "property": "refractive index and optical absorption", "method": {"name": "r²SCAN+rVV10 by independent particles, moved to HSE06's gap, without excitons, local fields, phonons or spin–orbit coupling", "program": "dft", "known_error": "In our tests on 54 crystals with direct gaps over 1.2 eV, it missed the refractive index measured below the gap by 3% on average, while Abbe numbers were about a quarter too high, and absorption near the edge was often only half the measured."}, "notes": ["The onsets share the error of HSE06's gap. In our tests on nine compounds of Cu with an early transition metal, HSE06 was usually too wide, by 0.3 eV on average, and in two such oxides of Ag it was within 0.25.", "Coordinates of k are in the reciprocal axes of the conventional cell.", "The remaining notes are on the crystal's structure and ground state.", "r²SCAN+rVV10 puts Cu's and Ag's filled d levels too high, so such a compound's gap is typically 0.6 to 1.1 eV too narrow, and can close."], "structure": {"cell": {"a": 6.141, "b": 6.158, "c": 7.515, "alpha": 65.92, "beta": 90.05, "gamma": 89.41}, "sites": [["Rb", "1a", 0, 0, 0], ["Rb", "1a", 0.4675, 0.504, -0.0031], ["Ag", "1a", 0.2334, 0.5029, 0.5058], ["Ag", "1a", 0.747, 0.9927, 0.5075], ["Zr", "1a", 0.7352, 0.4965, 0.5035], ["Se", "1a", 0.4981, 0.8463, 0.2847], ["Se", "1a", 0.5024, 0.1504, 0.7249], ["Se", "1a", 0.9717, 0.3717, 0.2808], ["S", "1a", 0.9589, 0.6122, 0.7144]], "relaxed_in": "r²SCAN+rVV10", "starting_structure": "a calculated one from the Open Quantum Materials Database"}, "values": {"refractive_index_at_long_wavelengths": 2.28, "electronic_permittivity": 5.19, "refractive_index_at_589_nm": 2.43, "refractive_index_at_589_nm_by_polarisation": {"at 14° from c": 2.4, "at 21° from a": 2.44, "at 30° from b": 2.46}, "birefringence_at_long_wavelengths": 0.052, "birefringence_at_589_nm": 0.061, "abbe_number": 10, "onset_of_direct_absorption_at_1_per_μm_eV": 3.06, "onset_above_band_gap_eV": 0.4, "onset_of_direct_absorption_at_10_per_μm_eV": 3.45, "direct_absorption_at_589_nm_per_μm": 0, "efficiency_of_an_ideal_solar_cell_0.5_μm_thick_by_direct_absorption_percent": 3.3}, "ground_state": {"method": "r²SCAN+rVV10", "program": "dft", "energy_above_hull_meV_per_atom": 24, "magnetic_order": "none"}, "notes_on_the_results": {"notes": ["Every transition is moved up by 0.56 eV, which makes the least direct gap 3.01 eV, as in HSE06. The band gap in HSE06 is 2.66 eV, and without phonons nothing is absorbed between the two.", "The transition across r²SCAN+rVV10's least direct gap, at the zone-boundary point k = (0.5, 0, 0), is weak: its Kane energy 2|p|²/m is 0.31 eV, as a mean over polarisations. The first transition at that point whose mean Kane energy is 1 eV or more lies 1.46 eV higher.", "Some polarisation reaches 1 per μm at 3.04 eV, and at 3.35 eV all of them do, a spread of 0.31 eV. The first polarisation lies nearly perpendicular to the ac plane and the last at 16° from a, 78° apart.", "Up to 10 eV, the mean ε₂, smoothed by 0.1 eV, has peaks of 7.9 at 4.3 eV and 5.1 at 8.0 eV.", "Sunlight (AM1.5G) offers 4.4 mA/cm² above the band gap of 2.66 eV, of which a film 500 nm thick on a mirror, with no reflection at its front, absorbs 1.6 by direct transitions. With only the radiative loss of a perfect absorber with that gap, a film's efficiency would be 3.3%. With so indirect a gap a real film also absorbs with a phonon's help, as silicon does, and could be far more efficient."]}, "run_times": {"this_property": ["HSE06 single point with band energies (9 atoms, 36 k-points, bands at 8 k-points): 29 s on 16 vCPUs (AMD EPYC).", "r²SCAN+rVV10 single point with independent-particle optics (9 atoms, 72 k-points, 113 bands, k·p interpolation between the k-points): 91 s on 4 vCPUs (AMD EPYC).", "r²SCAN+rVV10 single point with independent-particle optics (9 atoms, 72 k-points, 1 k-point for the optics, 23 empty bands): 70 s on 4 vCPUs (AMD EPYC).", "Together these used 18 vCPU-minutes."]}}